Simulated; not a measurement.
{"formula": "BaVO3", "space_group": "P1", "property": "phonon spectrum", "method": {"name": "harmonic phonons by finite displacements in r²SCAN+U", "program": "The DFT code for the forces and phonopy 4.13 for the interpolation, with our own scripts for the force constants and sums", "known_error": "In our tests of r²SCAN on magnetic insulators, mostly with a U, the highest optical frequency at Γ, without any longitudinal shift, was typically 1% from the measured one and at worst 35% (17 crystals), and the entropy, which lacks the spins' part, up to 22% too low (4)."}, "notes": ["The force constants are from frozen waves at 8 distinct wavevectors, on a superlattice that is at least 11 Å across.", "The LO–TO splitting is from Born charges and ε∞ found by perturbation theory with PBEsol+U, on the crystal as relaxed in PBEsol+U, with a U of 2.4 eV on V, so the longitudinal modes and the highest frequency are less sure than the rest.", "The optical frequencies at Γ are without the shift of the longitudinal modes.", "The sums over the modes are given whether or not the crystal survives to each temperature, and leave out anharmonicity, thermal expansion and the spins' part.", "An instability between the calculated wavevectors could be missed, as could a weak one to a uniform strain.", "The Debye temperature is that of a Debye spectrum with the same mean frequency, and can lie far from the usual one, which rests on the sound waves.", "The dispersion's lines are in the reciprocal axes of the conventional cell, and run from Γ up to the wave that doubles the primitive cell. A point with * is interpolated, which is least sure for the lowest branches, and can make a real mode imaginary. At ζ = 0 the longitudinal modes have their shift for that direction.", "Wavevectors q are in the reciprocal axes of the conventional cell.", "The remaining notes are on the crystal's structure and ground state.", "In our tests on oxides, the gap in r²SCAN with a U missed measured ones by 0.5 eV on average, and was about as often too wide as too narrow.", "r²SCAN+U can choose the wrong magnetic order, or give one to a crystal that really has none.", "With a U, an order of the d orbitals can distort a crystal far more than it really does."], "caution": "Some of these results are doubtful; see the notes after them.", "values": {"has_imaginary_modes": false, "highest_frequency_cm-1": 727, "optical_frequencies_at_gamma_cm-1": [69, 73, 80, 82, 84, 90, 95, 106, 113, 115, 120, 121, 144, 152, 154, 157, 164, 167, 171, 172, 175, 179, 184, 191, 199, 206, 222, 225, 244, 250, 265, 268, 290, 291, 297, 299, 306, 313, 317, 321, 323, 346, 363, 367, 378, 394, 397, 399, 401, 412, 421, 432, 436, 452, 454, 460, 474, 475, 499, 510, 528, 536, 558, 564, 572, 581, 603, 607, 661, 678, 701, 712], "highest_longitudinal_frequency_at_gamma_cm-1": 722, "frequencies_at_zone_boundary_cm-1": {"q = (0, 0, 1/2)": [37, 37, 47, 48, 69, 71, 94, 97, 99, 103, 105, 106, 122, 123, 123, 133, 153, 158, 160, 162, 164, 167, 169, 173, 177, 179, 191, 210, 216, 218, 235, 249, 267, 281, 287, 295, 298, 304, 307, 313, 319, 321, 329, 335, 355, 364, 381, 392, 396, 400, 405, 411, 415, 418, 434, 444, 452, 459, 465, 474, 475, 510, 517, 538, 544, 564, 572, 578, 583, 605, 607, 670, 686, 704, 727], "q = (0, 1/2, 0)": [59, 74, 79, 80, 85, 87, 92, 93, 96, 100, 106, 109, 111, 111, 127, 156, 164, 168, 169, 173, 180, 183, 189, 193, 208, 215, 223, 232, 235, 240, 245, 253, 261, 265, 270, 276, 282, 289, 297, 306, 317, 329, 331, 341, 350, 355, 365, 374, 380, 392, 394, 409, 423, 429, 436, 441, 452, 462, 471, 477, 484, 499, 514, 529, 547, 567, 578, 589, 611, 623, 650, 659, 667, 694, 708], "q = (0, 1/2, 1/2)": [61, 78, 79, 81, 86, 88, 94, 95, 97, 100, 107, 110, 111, 119, 138, 141, 157, 162, 170, 175, 177, 187, 196, 198, 201, 210, 226, 226, 235, 237, 242, 251, 260, 264, 270, 274, 286, 289, 302, 312, 319, 323, 326, 338, 345, 355, 370, 377, 384, 392, 396, 409, 418, 427, 437, 442, 453, 464, 470, 481, 483, 505, 510, 523, 549, 564, 576, 593, 611, 633, 641, 654, 678, 692, 703], "q = (1/2, 1/2, 0)": [64, 74, 76, 83, 85, 87, 94, 95, 97, 101, 103, 107, 108, 111, 126, 141, 164, 167, 171, 174, 185, 187, 192, 203, 210, 214, 219, 228, 232, 239, 242, 257, 261, 274, 282, 285, 294, 295, 306, 309, 314, 322, 331, 343, 348, 357, 364, 370, 388, 390, 403, 420, 424, 428, 430, 449, 453, 460, 467, 468, 480, 507, 513, 524, 545, 556, 566, 581, 616, 626, 653, 663, 672, 684, 719], "q = (1/2, 0, 1/2)": [65, 74, 77, 81, 84, 94, 95, 97, 98, 100, 103, 107, 113, 118, 136, 138, 151, 163, 171, 173, 182, 190, 192, 199, 205, 209, 221, 232, 235, 240, 249, 250, 263, 266, 275, 285, 294, 296, 306, 310, 317, 326, 331, 333, 341, 357, 370, 385, 386, 393, 407, 414, 421, 422, 431, 446, 451, 465, 472, 477, 480, 495, 510, 527, 541, 558, 571, 580, 614, 626, 653, 663, 670, 682, 717], "q = (1/2, 0, 0)": [65, 74, 74, 82, 85, 87, 94, 97, 99, 100, 103, 105, 108, 113, 126, 149, 163, 167, 171, 173, 182, 188, 192, 201, 208, 209, 223, 228, 235, 239, 242, 256, 261, 270, 282, 289, 293, 297, 304, 307, 318, 326, 333, 335, 347, 355, 369, 374, 384, 390, 399, 421, 423, 429, 430, 446, 452, 461, 472, 475, 482, 496, 507, 529, 543, 558, 571, 583, 607, 629, 651, 664, 670, 683, 717], "q = (1/2, 1/2, 1/2)": [67, 75, 78, 81, 85, 94, 95, 97, 97, 102, 104, 107, 112, 120, 132, 138, 150, 162, 168, 171, 182, 186, 190, 201, 208, 213, 224, 230, 239, 244, 246, 255, 259, 263, 274, 284, 291, 292, 305, 311, 318, 323, 330, 343, 350, 359, 362, 381, 388, 396, 405, 410, 422, 426, 435, 447, 455, 460, 468, 472, 477, 501, 518, 524, 544, 556, 571, 580, 613, 626, 651, 664, 674, 685, 716]}, "dispersion_cm-1": {"(ζ, 0, 0)": {"ζ = 0": [0, 0, 0, 70, 73, 80, 82, 84, 90, 95, 106, 113, 115, 120, 121, 144, 154, 154, 159, 167, 171, 172, 174, 177, 183, 187, 193, 200, 206, 223, 225, 245, 250, 265, 269, 291, 296, 297, 301, 311, 316, 318, 323, 334, 360, 363, 369, 380, 394, 398, 401, 404, 419, 426, 432, 439, 452, 455, 460, 474, 480, 499, 511, 530, 548, 562, 565, 578, 590, 604, 648, 662, 679, 706, 717], "ζ = 1/4*": [46, 55, 73, 74, 82, 83, 88, 92, 97, 101, 106, 109, 112, 115, 117, 149, 155, 162, 166, 172, 175, 184, 190, 192, 195, 196, 205, 207, 214, 232, 236, 247, 254, 270, 274, 288, 296, 302, 308, 311, 316, 318, 323, 332, 353, 361, 370, 381, 391, 394, 403, 411, 420, 422, 436, 444, 451, 454, 465, 475, 480, 499, 510, 524, 541, 559, 573, 581, 597, 620, 648, 667, 672, 694, 717], "ζ = 1/2": [65, 74, 74, 82, 85, 87, 94, 97, 99, 100, 103, 105, 108, 113, 126, 149, 163, 167, 171, 173, 182, 188, 192, 201, 208, 209, 223, 228, 235, 239, 242, 256, 261, 270, 282, 289, 293, 297, 304, 307, 318, 326, 333, 335, 347, 355, 369, 374, 384, 390, 399, 421, 423, 429, 430, 446, 452, 461, 472, 475, 482, 496, 507, 529, 543, 558, 571, 583, 607, 629, 651, 664, 670, 683, 717]}, "(0, ζ, 0)": {"ζ = 0": [0, 0, 0, 70, 73, 80, 82, 84, 90, 95, 106, 113, 115, 120, 121, 145, 152, 154, 164, 167, 170, 171, 172, 175, 183, 185, 197, 202, 207, 222, 226, 244, 251, 265, 269, 291, 297, 298, 305, 312, 313, 320, 322, 344, 354, 366, 367, 383, 396, 398, 401, 404, 412, 430, 433, 438, 452, 454, 461, 474, 479, 500, 513, 534, 536, 564, 565, 581, 603, 606, 655, 664, 678, 701, 713], "ζ = 1/4*": [48, 55, 65, 76, 81, 86, 87, 90, 95, 103, 105, 110, 113, 115, 118, 150, 153, 161, 166, 171, 176, 180, 187, 190, 198, 201, 206, 210, 215, 220, 236, 248, 256, 262, 269, 289, 294, 299, 305, 309, 312, 323, 326, 334, 347, 365, 369, 381, 392, 394, 397, 406, 418, 427, 438, 439, 450, 463, 466, 470, 479, 501, 516, 522, 541, 566, 575, 593, 598, 617, 655, 662, 675, 696, 709], "ζ = 1/2": [59, 74, 79, 80, 85, 87, 92, 93, 96, 100, 106, 109, 111, 111, 127, 156, 164, 168, 169, 173, 180, 183, 189, 193, 208, 215, 223, 232, 235, 240, 245, 253, 261, 265, 270, 276, 282, 289, 297, 306, 317, 329, 331, 341, 350, 355, 365, 374, 380, 392, 394, 409, 423, 429, 436, 441, 452, 462, 471, 477, 484, 499, 514, 529, 547, 567, 578, 589, 611, 623, 650, 659, 667, 694, 708]}, "(0, 0, ζ)": {"ζ = 0": [0, 0, 0, 70, 74, 80, 82, 87, 90, 95, 107, 114, 116, 120, 122, 146, 152, 157, 159, 164, 167, 172, 172, 175, 179, 184, 197, 205, 217, 222, 242, 250, 265, 268, 290, 291, 297, 299, 305, 312, 317, 321, 323, 344, 360, 366, 377, 391, 396, 398, 400, 408, 412, 425, 432, 439, 452, 458, 465, 474, 475, 509, 515, 536, 543, 561, 570, 574, 581, 604, 607, 668, 685, 704, 721], "ζ = 1/4*": [21, 21, 43, 60, 62, 81, 89, 91, 95, 96, 109, 111, 113, 121, 122, 146, 153, 158, 159, 162, 165, 169, 170, 175, 180, 186, 190, 206, 209, 221, 241, 254, 267, 271, 288, 291, 298, 301, 306, 313, 319, 322, 325, 338, 359, 364, 379, 391, 396, 400, 402, 411, 413, 423, 430, 443, 452, 459, 465, 474, 475, 509, 516, 537, 544, 562, 571, 576, 582, 604, 607, 669, 686, 704, 724], "ζ = 1/2": [37, 37, 47, 48, 69, 71, 94, 97, 99, 103, 105, 106, 122, 123, 123, 133, 153, 158, 160, 162, 164, 167, 169, 173, 177, 179, 191, 210, 216, 218, 235, 249, 267, 281, 287, 295, 298, 304, 307, 313, 319, 321, 329, 335, 355, 364, 381, 392, 396, 400, 405, 411, 415, 418, 434, 444, 452, 459, 465, 474, 475, 510, 517, 538, 544, 564, 572, 578, 583, 605, 607, 670, 686, 704, 727]}}, "density_of_states": {"bin_width_cm-1": 40, "percent_of_modes": [0, 5, 14, 4, 10, 8, 7, 8, 6, 6, 6, 7, 3, 4, 3, 3, 4, 3, 0]}, "mean_frequency_cm-1": 318, "mean_frequency_by_element_cm-1": {"Ba": 108, "V": 295, "O": 396}, "debye_temperature_of_the_mean_frequency_K": 610, "widest_gap_cm-1": 11, "branch_groups": [{"branches": 61, "range_cm-1": [0, 484], "kinetic_energy_percent": {"O": 54, "Ba": 25, "V": 21}}, {"branches": 14, "range_cm-1": [495, 727], "kinetic_energy_percent": {"O": 86, "V": 14}}], "zero_point_energy_meV_per_atom": 59.2, "vibrational_free_energy_meV_per_atom": {"50 K": 59, "100 K": 57, "200 K": 46, "298 K": 28, "600 K": -67, "1000 K": -249}, "vibrational_entropy_J_per_K_mol_atoms": {"50 K": 1.7, "100 K": 5.9, "200 K": 14.6, "298 K": 21.9, "600 K": 37.3, "1000 K": 49.6}, "isochoric_heat_capacity_J_per_K_mol_atoms": {"50 K": 3.6, "100 K": 9.0, "200 K": 16.4, "298 K": 20.0, "600 K": 23.5, "1000 K": 24.4}, "isochoric_specific_heat_at_298_K_J_per_g_K": 0.423, "mean_on_site_force_constant_N_per_m": {"Ba": 112, "V": 334, "O": 170}, "rms_displacement_along_one_axis_at_298_K_Å": {"Ba": 0.08, "V": 0.07, "O": 0.082}, "rms_displacement_along_one_axis_at_0_K_Å": {"Ba": 0.036, "V": 0.039, "O": 0.057}, "rms_displacement_by_axis_at_298_K_Å": {"Ba": {"a": 0.077, "b": 0.076, "c": 0.087}, "V": {"a": 0.07, "b": 0.073, "c": 0.066}, "O": {"a": 0.081, "b": 0.08, "c": 0.083}}}, "structure": {"cell": {"a": 5.679, "b": 5.693, "c": 11.625, "alpha": 89.04, "beta": 89.88, "gamma": 60.17}, "sites": [["Ba", "1a", 0, 0, 0], ["Ba", "1a", 0.017, 0.9944, 0.3892], ["Ba", "1a", 0.3292, 0.3336, 0.7924], ["Ba", "1a", 0.6634, 0.6662, 0.5864], ["Ba", "1a", 0.6816, 0.6683, 0.1974], ["V", "1a", 0.0009, 0.9956, 0.7034], ["V", "1a", 0.3218, 0.3363, 0.5157], ["V", "1a", 0.3272, 0.332, 0.0689], ["V", "1a", 0.3725, 0.3291, 0.292], ["V", "1a", 0.6631, 0.6657, 0.8875], ["O", "1a", 0.0514, 0.4766, 0.3988], ["O", "1a", 0.1542, 0.1665, 0.5981], ["O", "1a", 0.1637, 0.6668, 0.596], ["O", "1a", 0.1881, 0.6303, 0.1944], ["O", "1a", 0.1985, 0.186, 0.1873], ["O", "1a", 0.3272, 0.8357, 0.7931], ["O", "1a", 0.4858, 0.0326, 0.39], ["O", "1a", 0.4935, 0.4914, 0.9963], ["O", "1a", 0.4949, 0.4861, 0.3892], ["O", "1a", 0.4972, 0.9987, 0.9884], ["O", "1a", 0.6475, 0.1753, 0.5876], ["O", "1a", 0.6521, 0.1781, 0.1955], ["O", "1a", 0.8286, 0.334, 0.792], ["O", "1a", 0.8334, 0.8476, 0.7839], ["O", "1a", 0.9962, 0.5007, 0.9869]], "relaxed_in": "r²SCAN+U (U = 1 eV on V)", "starting_structure": "a calculated one from the Materials Project"}, "ground_state": {"method": "r²SCAN+U", "program": "dft", "energy_above_hull_meV_per_atom": 63, "magnetic_order": "antiferromagnetic"}, "notes_on_the_results": {"notes": ["The zone's boundary is listed only where a wave doubles the cell. The softest mode there has 58% of its kinetic energy on Ba, 23% on V and 19% on O, and moves the atoms mostly along a.", "The forces are those of its calculated antiferromagnetic order at 0 K.", "Its d or f orbitals are ordered, and how its modes split depends on which of their states the search found.", "The remaining notes are on the crystal's structure and ground state.", "The crystal's relaxation began in space group P-3m1 with 25 atoms in the primitive cell, and didn't keep that symmetry.", "The lowest calculated mixture of competing phases rests on the fitted energy of V, with which that metal's compounds are usually off by 0.1 eV for each of its atoms, and seldom by over 0.3. Alloys and other metal-rich compounds of V are left out in r²SCAN+U, and one of them might lower the mixture."]}, "run_times": {"this_property": ["r²SCAN+U single point, 676 runs (spin-polarised): from 91 s (50 atoms, 96 k-points) to 18 min (100 atoms, 48 k-points) on 16 vCPUs, summing to 63 h.", "PBEsol+U single point, 3 runs (50 atoms, spin-polarised): from 22 s (16 k-points) to 1.9 min (96 k-points) on 16 vCPUs (AMD EPYC), summing to 2.8 min.", "PBEsol+U search for the lowest filling of the orbitals (50 atoms, 6 k-points, spin-polarised, light settings): 2.9 min on 16 vCPUs (AMD EPYC).", "PBEsol+U relaxation, 2 runs (50 atoms, spin-polarised): 92 s (72 k-points, 2 steps) and 3.6 min (45 k-points, 12 steps) on 16 vCPUs (AMD EPYC).", "PBEsol+U single point with band energies, 2 runs (50 atoms, 72 k-points, spin-polarised): 2.3 min (bands at 31 k-points) and 4.8 min (bands at 148 k-points) on 16 vCPUs (AMD EPYC).", "PBEsol+U DFPT permittivity and Born charges with their ground state (50 atoms, 72 k-points, spin-polarised): 4.1 h on 32 vCPUs (Intel Xeon).", "phonopy, phonon spectrum and thermal properties from given force constants (25 atoms): 11 s on 4 vCPUs (AMD EPYC).", "phonopy, phonon density of states from given force constants (25 atoms): 6 s on 4 vCPUs (AMD EPYC).", "phonopy, phonon dispersion from given force constants (25 atoms): 3 s on 4 vCPUs (AMD EPYC).", "Together these used 1141 vCPU-hours."]}}